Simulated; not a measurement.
{"formula": "CaRh6SiP3", "space_group": "P-6m2", "property": "relaxed structure and formation energy", "method": {"name": "r²SCAN", "program": "dft", "known_error": "On compounds other than oxides and halides in our tests, it missed measured formation enthalpies by 0.06 eV per atom and volumes by 1.6% on average. Its competing phases and elements may have used any of our builds. Put on one zero, their energies agreed within 0.13 meV per atom in nine of ten, but about one magnetic run in fifty ended in another state."}, "notes": ["A learned potential took the relaxation's first steps, and DFT finished it. No distortion of lower symmetry was looked for, except any that an order of spins or orbitals brings, so the crystal may be unstable against one.", "The hull is built from a list of measured and predicted phases of these elements, in the same method. Most of those were relaxed by a learned potential and then loosely by DFT, which in a few left the potential's cell as it was.", "In our tests the cohesive energies of 22 transition metals missed by 0.4 eV per atom on average, and a compound carries its elements' errors in proportion.", "The states at the Fermi level are averaged over about 0.1 eV.", "A label such as Rh1 counts that element's sites, in the structure's order.", "Our list of phases has no other structure of this formula, so none was compared."], "structure": {"cell": {"a": 7.004, "c": 3.662}, "sites": [["Ca", "1a", 0, 0, 0], ["Rh", "3j", 0.5358, 0.4642, 0], ["Rh", "3k", 0.198, 0.802, 0.5], ["Si", "1c", "1/3", "2/3", 0], ["P", "3k", 0.8107, 0.1893, 0.5]], "relaxed_in": "r²SCAN", "before_relaxation": {"source": "a guess, made by putting other elements into another crystal's structure, and relaxing or resizing it with learned potentials", "space_group": "P-6m2", "cell": {"a": 7.002, "c": 3.65}, "sites": [["Ca", "1a", 0, 0, 0], ["Rh", "3j", 0.5355, 0.4645, 0], ["Rh", "3k", 0.1968, 0.8032, 0.5], ["Si", "1c", "1/3", "2/3", 0], ["P", "3k", 0.8102, 0.1898, 0.5]]}}, "values": {"formation_energy_eV_per_atom": -0.965, "energy_above_hull_meV_per_atom": 1, "cohesive_energy_eV_per_atom": 5.47, "band_gap_eV": 0.0, "states_at_fermi_level_per_eV_per_atom": 0.45, "unenhanced_sommerfeld_coefficient_mJ_per_K2_per_mol_of_atoms": 1.06, "density_g_per_cm3": 8.31, "volume_Å3_per_atom": 14.14, "magnetic_order": "none", "dimensions_of_bonding": 3, "is_polar": false, "nearest_neighbours_Å": {"Rh–P": 2.35, "Rh–Si": 2.46, "Ca–P": 2.94}, "neighbours": {"Ca": "6 P at 2.94 Å and 6 Rh at 3.02 Å [CaP₆ trigonal prism]", "Rh1": "1 Si at 2.46 Å, 4 P at 2.48 Å and 6 Rh (2 at 2.75 and 4 at 2.84 Å)", "Rh2": "2 P at 2.35 Å, 2 Si at 2.46 Å, 6 Rh at 2.84 Å and 2 Ca at 3.02 Å", "Si": "9 Rh at 2.46 Å [tricapped trigonal prism]", "P": "6 Rh (2 at 2.35 and 4 at 2.48 Å) and 2 Ca at 2.94 Å"}, "shortest_distances_of_other_pairs_Å": {"Ca–Ca": 3.66, "Si–Si": 3.66}, "lowest_mixture_of_other_formulas": [{"formula": "Ca5Rh19P12", "space_group": "P-62m", "share_of_atoms": 0.327, "formation_energy_eV_per_atom": -1.03, "structure_is_from": "the Materials Project"}, {"formula": "Rh3Si2", "space_group": "P-3m1", "share_of_atoms": 0.227, "formation_energy_eV_per_atom": -0.858, "structure_is_from": "the Materials Project"}, {"formula": "CaRh2P2", "space_group": "P3_221", "share_of_atoms": 0.227, "formation_energy_eV_per_atom": -1.1, "structure_is_by_analogy": true}, {"formula": "Rh2P", "space_group": "Fm-3m", "share_of_atoms": 0.218, "formation_energy_eV_per_atom": -0.844, "structure_is_from": "the Materials Project"}], "energy_above_that_mixture_meV_per_atom": 1}, "notes_on_the_results": {"notes": ["Through its 6 P, Ca shares faces with 2 Ca, edges with 12 Rh, and corners with 12 Rh. Through its 4 P, Rh1 shares edges with 2 Ca and 4 Rh, and corners with 4 Ca and 12 Rh (Rh–P–Rh 72 to 135°). Through its 2 P, Rh2 shares edges with 2 Ca, and corners with 10 Rh (Rh–P–Rh 72 to 132°). That count leaves out Si.", "The formation energy is relative to fcc Ca, fcc Rh, diamond Si and black P (measured enthalpies usually start from red P or else from white P, which lies higher).", "The relaxed crystal is itself among the listed phases, one built by analogy with a form of CaRh₆SiAs₃.", "No lower state came from starting with parallel spins."]}, "run_times": {"relaxation_and_ground_state": ["The learned potential PET-MAD, first guess at the structure, which DFT may not use (11 atoms): 13 s on 4 vCPUs (AMD EPYC).", "r²SCAN single point, 5 runs (11 atoms): from 10 s (250 k-points, light settings) to 20 s (686 k-points) on 4 vCPUs (AMD EPYC), summing to 81 s.", "r²SCAN relaxation (11 atoms, 270 k-points, 4 steps): 17 s on 4 vCPUs (AMD EPYC).", "r²SCAN single point with band energies (11 atoms, 396 k-points, bands at 148 k-points): 12 s on 16 vCPUs (AMD EPYC).", "Together these used 11 vCPU-minutes."]}}